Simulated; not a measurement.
{"formula": "SrTeSe3", "space_group": "Pnma", "property": "relaxed structure and formation energy", "method": {"name": "r²SCAN+rVV10", "program": "dft"}, "notes": ["A learned potential took the relaxation's first steps, and DFT finished it. No distortion of lower symmetry was looked for, except any that an order of spins or orbitals brings, so the crystal may be unstable against one.", "The values with spin–orbit coupling rest on a further run, with no atom moved. All the others leave it out.", "The hull is built from a list of measured and predicted phases of these elements, in the same method. Most of those were relaxed by a learned potential and then loosely by DFT, which in a few left the potential's cell as it was.", "A label such as Se1 counts that element's sites, in the structure's order.", "The formation energy is relative to fcc Sr (ferromagnetic in r²SCAN+rVV10, unlike the real metal; the moments lower that metal by about 8 meV per Sr atom), trigonal Te and trigonal Se.", "The gap in r²SCAN+rVV10 is typically 20 to 30% too narrow, by our tests."], "values": {"formation_energy_eV_per_atom": -0.929, "energy_above_hull_meV_per_atom": 63, "cohesive_energy_eV_per_atom": 3.44, "band_gap_eV": 1.28, "gap_is_direct": true, "least_direct_gap_eV": 1.28, "density_g_per_cm3": 5.09, "volume_Å3_per_atom": 29.49, "magnetic_order": "none", "formation_energy_with_spin_orbit_eV_per_atom": -0.924, "band_gap_with_spin_orbit_eV": 1.24, "least_direct_gap_with_spin_orbit_eV": 1.24, "dimensions_of_bonding": 3, "is_polar": false, "nearest_neighbours_Å": {"Te–Se": 2.51, "Sr–Se": 3.17}, "neighbours": {"Sr": "9 Se (7 at 3.17 to 3.40 and 2 at 3.85 Å)", "Te": "3 Se (1 at 2.51 and 2 at 2.55 Å) [TeSe₃ trigonal pyramid]", "Se1": "1 Te at 2.51 Å and 3 Sr (1 at 3.17 and 2 at 3.85 Å)", "Se2": "1 Te at 2.55 Å and 3 Sr (1 at 3.25, 1 at 3.39 and 1 at 3.40 Å)"}, "shortest_distances_of_other_pairs_Å": {"Sr–Te": 3.95}, "lowest_mixture_of_other_formulas": [{"formula": "Sr2TeSe5", "space_group": "P2_12_12", "share_of_atoms": 0.8, "formation_energy_eV_per_atom": -1.218, "structure_is_by_analogy": true}, {"formula": "Te2Se", "space_group": "C2", "share_of_atoms": 0.1, "formation_energy_eV_per_atom": -0.019, "structure_is_from": "our own calculations"}, {"formula": "TeSe2", "space_group": "C2", "share_of_atoms": 0.1, "formation_energy_eV_per_atom": -0.014, "structure_is_from": "the Materials Project"}], "energy_above_that_mixture_meV_per_atom": 49}, "structure": {"cell": {"a": 7.553, "b": 7.245, "c": 10.778}, "sites": [["Sr", "4c", 0.2337, 0.25, 0.0911], ["Te", "4c", 0.4565, 0.25, 0.7591], ["Se", "4c", 0.1126, 0.25, 0.5356], ["Se", "8d", 0.1211, 0.5161, 0.8436]], "relaxed_in": "r²SCAN+rVV10", "before_relaxation": {"source": "a calculated one from the Open Quantum Materials Database", "space_group": "Pnma", "cell": {"a": 7.484, "b": 7.251, "c": 11.031}, "sites": [["Sr", "4c", 0.2362, 0.25, 0.0891], ["Te", "4c", 0.4493, 0.25, 0.7563], ["Se", "4c", 0.117, 0.25, 0.5422], ["Se", "8d", 0.1246, 0.5168, 0.8452]]}}, "notes_on_the_results": {"notes": ["Through its 9 Se, Sr shares edges with 6 Sr and 3 Te, and corners with 6 Sr and 3 Te. Through its 3 Se, Te shares edges with 3 Sr, and corners with 3 Sr.", "The crystal lies 63 meV per atom above another structure of this formula, one built by analogy with a form of SrBiSe₃, in space group P2_12_12_1. That structure has a formation energy of −0.992 eV per atom and 27.8 Å³ per atom, and is listed with 80 atoms in its primitive cell. On its own mesh of k-points, that structure's gap is 1.0 eV in r²SCAN+rVV10.", "No moments survive from a start with parallel spins.", "The band gap is direct, at Γ."], "on_the_method": {"known_error": "On compounds with a large volume per atom in our tests, it missed measured formation enthalpies by 0.06 eV per atom and volumes by 1.7% on average. Its competing phases and elements may have used any of our builds. Put on one zero, their energies agreed within 0.13 meV per atom in nine of ten, but about one magnetic run in fifty ended in another state."}}, "run_times": {"relaxation_and_ground_state": ["The learned potential PET-MAD, first guess at the structure, which DFT may not use (20 atoms): 12 s on 4 vCPUs (AMD EPYC).", "r²SCAN+rVV10 single point, 2 runs (20 atoms): 9 s (24 k-points, spin-polarised) and 12 s (72 k-points) on 16 vCPUs.", "r²SCAN+rVV10 single point (20 atoms, 18 k-points): 18 s on 4 vCPUs (Intel Xeon).", "r²SCAN+rVV10 relaxation (20 atoms, 24 k-points, 6 steps): 18 s on 16 vCPUs (Intel Xeon).", "r²SCAN+rVV10 single point with band energies (20 atoms, 24 k-points, bands at 42 k-points): 27 s on 16 vCPUs (Intel Xeon).", "r²SCAN+rVV10 single point with band energies (20 atoms, 24 k-points, bands at 4 k-points): 23 s on 4 vCPUs (Intel Xeon).", "r²SCAN+rVV10+SOC single point with band energies (20 atoms, 18 k-points, bands at 12 k-points): 27 s on 16 vCPUs (AMD EPYC).", "Together these used 28 vCPU-minutes."]}}